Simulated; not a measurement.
{"formula": "HfNi2B4", "space_group": "Immm", "property": "magnetic ground state among collinear orders", "method": {"name": "r²SCAN", "program": "dft", "known_error": "On metals of V to Ni other than oxides and halides in our tests, it told rightly whether a magnet has a net moment or is an antiferromagnet in 82 of 96, made strong magnets' net moments 14% too large on average, and gave moments to 13 of 22 that have no magnetic order. Its competing phases and elements may have used any of our builds. Put on one zero, their energies agreed within 0.13 meV per atom in nine of ten, but about one magnetic run in fifty ended in another state."}, "notes": ["The moments are spins alone, and a site's is that within a sphere whose radius is about 0.4 of its atom's shortest bond.", "The values with spin–orbit coupling rest on a further run, with no atom moved and the spins started along c. All the others leave it out.", "Moments that are too large can reverse the polarisation's sign, as they do in iron.", "In our tests r²SCAN made most magnetic metals' net moments too large, a few by over half. A weak moment can be several times too large, and even a large one may not be real."], "caution": "Some of these results are doubtful; see the notes after them.", "values": {"magnetic_order": "ferromagnetic", "kind_of_order_is_decided_in_this_method": false, "net_moment_μB_per_formula_unit": 0.36, "magnetisation_T": 0.068, "site_moments_μB": {"Ni": 0.15}, "spin_polarisation_at_fermi_level_percent": -6, "with_spin_orbit": {"sizes_of_spin_moments_μB": {"Ni": 0.16}, "net_spin_moment_μB_per_formula_unit": 0.38}, "without_it_on_the_same_k_points": {"sizes_of_spin_moments_μB": {"Ni": 0.17}, "net_spin_moment_μB_per_formula_unit": 0.4}, "list_of_orders": [{"order": "parallel spins", "energy_meV_per_magnetic_atom": 0}, {"order": "no moments", "energy_meV_per_magnetic_atom": 0.7}]}, "structure": {"cell": {"a": 3.055, "b": 3.262, "c": 12.513}, "sites": [["Hf", "2a", 0, 0, 0], ["Ni", "4j", 0.5, 0, 0.1905], ["B", "4i", 0, 0, 0.425], ["B", "4j", 0.5, 0, 0.3528]], "relaxed_in": "r²SCAN", "starting_structure": "a calculated one from the Alexandria database"}, "ground_state": {"method": "r²SCAN", "program": "dft", "energy_above_hull_meV_per_atom": 106}, "notes_on_the_results": {"notes": ["By their coarse meshes of k-points, the list's energies can be several meV off.", "The polarisation is averaged over about 0.1 eV, and is negative since it favours the minority spin.", "The magnetic order is undecided, since the lowest states are too close to rank with confidence. One of them has no moments, and the values are for another. DFT often gives a metal weak moments that the real one lacks, so this one's may not be real.", "No state is clearly lower than this one, of those found from 11 collinear starts. The list's distances and energies, per Ni, are from rougher runs with fewer k-points, on the structure relaxed from parallel spins. With the full k-points, and relaxed only where that promised a gain, the best other state lies 1.2 meV per Ni higher. One rougher run, whose opposed spins are slight within the atomic spheres, ended 0.2 meV per Ni below parallel spins, and isn't counted among the other states."]}}